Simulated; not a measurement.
{"formula": "KAl3(SO4)2(OH)6", "space_group": "R-3m", "property": "relaxed structure and ground state", "method": {"name": "MS2", "program": "VASP 6.6.1", "in_general": "The crystal is relaxed with density functional theory in VASP, a plane-wave PAW code, using MS2, a meta-GGA functional, with spin. DFT starts from a learned potential's guess (PET-MAD or PET-OMat) where that lies near the starting structure, and from the starting structure too where the guess goes far. A few collinear magnetic orders are tried wherever a moment survives, and the relaxation keeps the starting symmetry unless such an order lowers it. All this is at 0 K, for perfectly ordered crystals, without zero-point energy, spin–orbit coupling, a Hubbard U or long-range dispersion forces. VASP gives the energies, forces and stresses, and our own optimiser moves the atoms and the cell, with the stress corrected for the finite cutoff. In our tests, runs on one structure settled in states up to 0.17 eV per atom apart, and volumes were up to 8% too small."}, "structure": {"cell": {"a": 6.99, "c": 17.381}, "sites": [["K", "3a", 0, 0, 0], ["Al", "9d", 0.5, 0, 0.5], ["H", "18h", 0.1376, 0.8624, 0.554], ["S", "6c", 0, 0, 0.302], ["O", "6c", 0, 0, 0.3857], ["O", "18h", 0.1154, 0.8846, 0.7271], ["O", "18h", 0.126, 0.874, 0.1402]], "relaxed_in": "MS2", "starting_structure": "a measured one from the Crystallography Open Database", "before_relaxation": {"space_group": "R-3m", "cell": {"a": 7.02, "c": 17.223}, "sites": [["K", "3a", 0, 0, 0], ["Al", "9d", 0.5, 0, 0.5], ["H", "18h", 0.1593, 0.8407, 0.5467], ["S", "6c", 0, 0, 0.3029], ["O", "6c", 0, 0, 0.3871], ["O", "18h", 0.1155, 0.8845, 0.7266], ["O", "18h", 0.1259, 0.8741, 0.1426]]}}, "values": {"volume_Å3_per_atom": 9.43, "density_g_per_cm3": 2.81, "formation_energy_eV_per_atom": -1.885, "band_gap_eV": 6.27, "least_direct_gap_eV": 6.79, "magnetic_order": "none"}, "measured": ["Measured at an unlisted temperature: a = 7.020 Å and c = 17.223 Å (Neues Jahrbuch für Mineralogie, Monatshefte, page 406, 1976; COD 9009284). The relaxed volume is 0.1% larger. In the measured cell, the relaxed fractional coordinates put every atom but H within 0.05 Å of its measured place, and every H within 0.30 Å. A measured place of H is often rough, above all where it was found with X-rays, which hardly see H and put it too near the atom that it is bonded to."], "notes_on_the_results": {"notes": ["Relaxed KAl₃(SO₄)₂(OH)₆: space group R-3m, 26 atoms in the primitive cell, 9.43 Å³ per atom, 2.81 g/cm³", "Neighbours: K has 12 O (6 at 2.84 and 6 at 2.87 Å) [distorted KO₁₂ icosahedron]. Al has 6 O (4 at 1.88 and 2 at 1.95 Å) [AlO₆ octahedron]. H has 1 O at 0.97 Å, and faces 1 O at 1.97 Å (O–H···O 177°). S has 4 O (1 at 1.45 and 3 at 1.49 Å). O1 has 1 S at 1.45 Å. O2 has 1 S at 1.49 Å, 1 Al at 1.95 Å (S–O–Al 129°) and 1 K at 2.84 Å. O3 has 1 H at 0.97 Å, 2 Al at 1.88 Å (Al–O–Al 137°) and 1 K at 2.87 Å. The shortest Al–Al distance is 3.49 Å and K–Al 3.53 Å.", "DFT ends in this structure both from the starting structure and from a learned potential's guess.", "Formation energy: −1.885 eV per atom, from bcc K (space group Im-3m), fcc Al (space group Fm-3m), H₂ molecules, orthorhombic S₈ (space group Fddd) and O₂ molecules.", "Magnetism: no moments survive from a start with parallel spins.", "Band gap (MS2): 6.27 eV, indirect, from the zone-boundary point k = (0.5, 0, 0.5) to Γ. The least direct gap is 6.79 eV, at Γ. Here k is in the reciprocal axes of the conventional cell."]}, "run_times": {"this_calculation": ["VASP, MS2 single point, 3 runs (26 atoms): from 3.0 min (3×3×3 k-mesh, spin-polarised, light settings) to 6.8 min (108 k-points) on 4 vCPUs, summing to 13 min.", "The learned potential PET-OMat, finite-difference Hessian to precondition DFT's relaxation, 2 runs (26 atoms): 11 to 19 s each on 4 vCPUs (Intel Xeon).", "VASP, MS2 relaxation (26 atoms, 3×3×3 k-mesh, 3 steps): 3.2 min on 16 vCPUs (AMD EPYC).", "VASP, MS2 relaxation (26 atoms, 16 k-points, 15 steps): 16 min on 4 vCPUs (Intel Xeon).", "VASP, MS2 single point with band energies (26 atoms, 50 k-points, bands at 41 k-points): 5.2 min on 16 vCPUs (AMD EPYC).", "Together these used 4.2 vCPU-hours."]}}